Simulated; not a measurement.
{"formula": "SrMnSb2", "space_group": "P4/nmm", "property": "surface energy and work function", "of": {"face": "(0 0 1)", "termination": "half a plane of Sb, with Sr at 2.62 Å beneath it as cut"}, "method": {"name": "r²SCAN+rVV10 on a slab", "program": "dft", "known_error": "In our r²SCAN tests on four faces of Fe and Ni, work functions were 0.25 to 1.0 eV too low, and Fe's mean surface energy matched measurement; other magnets' are untested."}, "notes": ["The slab was started in the crystal's magnetic order, and no other was tried at the face.", "The surface stress is rough: in our test on one face of a metal, it went from 0.8 to 1.9 N/m with the mesh and the thickness.", "The moments are sizes, for each element's outermost atoms, however deep those lie. Each is within a sphere whose radius is about 0.4 of its atom's shortest bond, so a change in that bond at the face changes the value by that alone.", "The cut leaves half of one plane on each side, and a face that ends in a whole plane can have very different values.", "The cut breaks 20.7 Sr–Sb (3.42 Å) and 10.4 Sb–Sb (3.11 Å) bonds per nm², for the two new faces together.", "The slab is bare and stoichiometric. A learned potential (PET-OMat) chose its cut and starting positions, from which r²SCAN+rVV10 relaxed it. A reconstruction may have been missed, and no other thickness was tried.", "The values leave out spin–orbit coupling.", "The remaining notes are on the crystal's structure and ground state.", "r²SCAN+rVV10 can give a metal moments that are too large, or that the real one lacks, and can choose the wrong order."], "structure": {"origin_choice": 2, "cell": {"a": 4.391, "c": 11.572}, "sites": [["Sr", "2c", 0.25, 0.25, 0.2734], ["Mn", "2a", 0.75, 0.25, 0], ["Sb", "2b", 0.75, 0.25, 0.5], ["Sb", "2c", 0.25, 0.25, 0.8567]], "relaxed_in": "r²SCAN+rVV10", "starting_structure": "a calculated one from the Materials Project", "slab": {"atoms": 16, "thickness_A": 11.6, "surface_cell": {"a": 4.39, "b": 8.78, "gamma": 90.0}}}, "values": {"surface_energy_J_per_m2": 0.97, "work_function_eV": 4.69, "tensile_surface_stress_averaged_over_directions_N_per_m": 0.6, "outer_atoms_move_out_from_slab_middle_A": {"Sb": {"least": -0.14, "greatest": 0.05}}, "moment_within_spheres_of_topmost_atoms_μB": {"Mn": 4.05}, "their_moment_within_spheres_in_the_crystal_μB": {"Mn": 4.13}}, "ground_state": {"method": "r²SCAN+rVV10", "program": "dft", "energy_above_hull_meV_per_atom": 0, "magnetic_order": "antiferromagnetic"}, "notes_on_the_results": {"notes": ["Another cut of this face gives 1.14 J/m², as the mean of its two sides."]}, "run_times": {"this_property": ["The learned potential PET-OMat, first guess at the structure, which DFT may not use (8 atoms): 10 s on 4 vCPUs (AMD EPYC).", "The learned potential PET-OMat, screening and relaxations of candidate slabs, 3 runs (at most 96 atoms): from 25 s (1 face) to 5.0 min (12 faces) on 16 vCPUs (AMD EPYC), summing to 6.0 min.", "r²SCAN+rVV10 relaxation in a fixed cell, 4 runs (spin-polarised, cell with vacuum): from 55 s (8 atoms, 81 k-points, 4 steps) to 3.1 min (24 atoms, 36 k-points, 6 steps) on 16 vCPUs (AMD EPYC), summing to 7.6 min.", "r²SCAN+rVV10 single point, 8 runs (spin-polarised): from 27 s (8 atoms, 169 k-points, cell with vacuum) to 2.2 min (24 atoms, 65 k-points, cell with vacuum) on 16 vCPUs (AMD EPYC), summing to 11 min.", "r²SCAN+rVV10 single point with band energies, 2 runs (24 atoms, bands at 21 k-points, spin-polarised, cell with vacuum): 3.0 min (65 k-points) and 3.5 min (52 k-points) on 16 vCPUs (AMD EPYC).", "Together these used 8.2 vCPU-hours.", "These runs were for 4 cuts of its faces together."]}}